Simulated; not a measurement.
{"series": "NH3* + F* → NH2* + HF* on Mo(321)", "what_changes": "the layer that covers the face", "about": "These values are gathered from the members' own records, and the series may have further members that aren't given here. A pair of members is compared in the methods that have both. The methods disagree on it if two put it in opposite orders, each by more than any stated margin, and it's otherwise too close to tell if one is within that margin. Signs are counted likewise. A percentage is null where the mean size is within the margin. Agreement between methods doesn't show that they're right.", "quantities": [{"quantity": "the top above the reactants, in eV", "methods_and_checks": ["Plane-wave PAW DFT. rev-vdW-DF2 made the structures and vibrations, from starts that learned potentials proposed, and r²SCAN+rVV10, optB88-vdW and RPBE are single points on those structures. optB88-vdW is close kin to rev-vdW-DF2, so their agreement shows little. RPBE has no dispersion, so it binds large fragments too weakly, to the slab and to each other. A star marks what is adsorbed. Energies are electronic, with no zero-point energy unless they say so. PET-MAD ran with D3 dispersion. A covered cell keeps its whole layer, and no barrier to getting through that is counted. Against 15 barriers of small molecules on Ru, Rh, Ir and NiAl, derived from measurements (three are those of functionals that match molecular beams, one of them RPBE), the mean absolute error was 0.41 eV (46% of the mean size) in rev-vdW-DF2, 0.50 (55%) in r²SCAN+rVV10, 0.35 (39%) in optB88-vdW and 0.16 (18%) in RPBE. On average rev-vdW-DF2 put the 7 from the gas 0.56 eV (77%) too low, the 5 splittings on the surface 0.29 eV (31%) too low and the 3 recombinations 0.28 eV (22%) too high. In rev-vdW-DF2, 29 differences between them of over 0.2 eV (0.87 on average) were 58% off, and 86% had the right sign. So rev-vdW-DF2 missed our pass mark (0.2 eV and 25%, with differences under 50% off and 85% right in sign). RPBE met it. Trends between faces are barely tested. No measured case had a halogen, a precursor or a large ligand, or was on Mo or a silicide. That check is of clean faces. Among spectators only two values were checked, water's binding among O on Ru and CO's barrier to burning among O on Rh (with 0.44 of a layer, against the measured 0.5), and the mean absolute error was 0.18 eV (20% of the mean size) in rev-vdW-DF2, 0.33 (37%) in r²SCAN+rVV10, 0.18 (21%) in optB88-vdW and 0.27 (30%) in RPBE. These are too few for a pass."], "members": [{"member": "none", "rev-vdW-DF2": 1.16, "r²SCAN+rVV10": 1.2, "optB88-vdW": 1.2, "RPBE": 1.17}, {"member": "F*, 8 in the cell, or 7.2 a nm²", "note": "Its own record lists doubts.", "rev-vdW-DF2": 1.38, "r²SCAN+rVV10": 1.47, "optB88-vdW": 1.44, "RPBE": 1.4}, {"member": "F*, 12 in the cell, or 10.8 a nm²", "note": "Its own record lists doubts.", "rev-vdW-DF2": 0.94, "r²SCAN+rVV10": 0.96, "optB88-vdW": 0.99, "RPBE": 1.05}], "agreement": {"margin": 0.05, "all methods but RPBE": {"on_each_member's_sign": {"agree": 3, "disagree": 0}, "on_each_pair's_order": {"agree": 3, "disagree": 0}}, "all methods": {"on_each_member's_sign": {"agree": 3, "disagree": 0}, "on_each_pair's_order": {"agree": 3, "disagree": 0}}, "r²SCAN+rVV10 against rev-vdW-DF2": {"on_each_member's_sign": {"agree": 3, "disagree": 0}, "on_each_pair's_order": {"agree": 3, "disagree": 0}, "mean_difference": 0.05, "mean_absolute_difference_as_percent_of_the_mean_size": 4.3, "mean_absolute_difference_in_changes_between_members_as_percent_of_their_mean_size": 15.9}, "optB88-vdW against rev-vdW-DF2": {"on_each_member's_sign": {"agree": 3, "disagree": 0}, "on_each_pair's_order": {"agree": 3, "disagree": 0}, "mean_difference": 0.05, "mean_absolute_difference_as_percent_of_the_mean_size": 4.3, "mean_absolute_difference_in_changes_between_members_as_percent_of_their_mean_size": 4.5}, "RPBE against rev-vdW-DF2": {"on_each_member's_sign": {"agree": 3, "disagree": 0}, "on_each_pair's_order": {"agree": 3, "disagree": 0}, "mean_difference": 0.0467, "mean_absolute_difference_as_percent_of_the_mean_size": 4.0, "mean_absolute_difference_in_changes_between_members_as_percent_of_their_mean_size": 22.7}}}]}